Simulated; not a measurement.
{"formula": "Ga3Al11", "space_group": "Immm", "property": "orbital make-up of the electronic states", "method": {"name": "r²SCAN, with Löwdin's projections of the states", "program": "our DFT code", "known_error": "In our tests on 61 crystals, our DFT code and VASP agreed within 0.05 eV on a centre and 1 point on a share nine times in ten, but another choice of orbitals often changes a share by 10 to 60% of itself, and typically moves a centre by 0.1 eV, or by 0.3 for an early metal's d and 0.7 for a metal's p."}, "notes": ["Our DFT code projects the states on free atoms' orbitals, made orthogonal by Löwdin's method, and our own script averages over energy, so counts and shares are approximate.", "A shell's centre is the mean energy of the middle 80% of its filled states, over all its element's atoms, and its marks are the means around their 10% and 90% points. Its count includes its share of the bonds, so a formally empty shell has one too.", "Energies are from the Fermi level, and states are counted down to −17 eV. A shell may have gaps between its marks, so its centre is a mean and needn't be a level. Weight in a distant band can pull a mark far out, and the centre too.", "Densities of states are of both spins, and are converged to about 5%, except beside narrow peaks and in dips. Those at the Fermi level are averaged over about 0.1 eV, so beside a steep edge they take in its tail.", "The rest of the states lies in shells that aren't named, such as most elements' outer s, or in no orbital, as between the atoms."], "values": {"filled_shells": {"Ga 4s": {"electrons_per_atom": 1.2, "centre_eV": -5.28, "lower_mark_eV": -9.7, "upper_mark_eV": -1.2}, "Ga 4p": {"electrons_per_atom": 1.9, "centre_eV": -3.81, "lower_mark_eV": -8.6, "upper_mark_eV": -0.7}, "Al 3p": {"electrons_per_atom": 2.0, "centre_eV": -4.16, "lower_mark_eV": -8.7, "upper_mark_eV": -0.8}}, "states_at_the_fermi_level_per_eV_per_atom": 0.35, "mean_states_per_eV_per_atom_in_ranges_from_the_fermi_level": {"−1.5 to 0 eV": 0.36, "−0.3 to 0 eV": 0.35, "0 to 0.3 eV": 0.36, "0 to 1.5 eV": 0.39}, "shares_at_the_fermi_level_percent": {"Al 3p": 52, "Ga 4p": 17, "Ga 4s": 6, "the rest": 25}, "states_at_the_fermi_level_per_eV_per_atom_of_its_element": {"Ga 4s": 0.094, "Ga 4p": 0.28, "Al 3p": 0.23}}, "structure": {"cell": {"a": 3.803, "b": 11.081, "c": 11.757}, "sites": [["Ga", "2a", 0, 0, 0], ["Ga", "4i", 0, 0, 0.3089], ["Al", "2d", 0.5, 0, 0.5], ["Al", "4h", 0, 0.1707, 0.5], ["Al", "8l", 0, 0.3035, 0.1665], ["Al", "8l", 0, 0.3776, 0.3792]], "relaxed_in": "r²SCAN", "starting_structure": "a calculated one from the Alexandria database"}, "ground_state": {"method": "r²SCAN", "program": "our DFT code", "energy_above_hull_meV_per_atom": 145, "magnetic_order": "none"}, "notes_on_the_results": {"notes": ["Within 1.5 eV of the Fermi level the density of states, per eV and atom and averaged over about 0.1 eV, is highest (0.42) at the upper end of that range. Within 1.5 eV of the Fermi level it is lowest (0.35) at −0.05 eV."]}, "run_times": {"this_property": ["Our DFT code, r²SCAN single point with density of states (14 atoms, 10×10×10 k-mesh, 18×18×18 k-mesh for the density of states): 48 s on 16 vCPUs (AMD EPYC)."]}}